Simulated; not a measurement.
{"material": "amorphous SiO₂/largely crystalline HfO₂ with an oxide layer of 50% Sr and 50% Ta", "family": "dipole layers between amorphous silica and largely crystalline hafnia", "design": {"dopant": "Ta", "codopant": "Sr", "share": 50}, "added_cations_1e14_per_cm2": {"Sr": 3.63, "Ta": 3.63}, "method": "Learned potentials made this structure. NEP89 quenched the two films, and PET-MAD relaxed them, and then, with every mass set to 25 u, melted the middle of the stack at 5000 K, held it at 3200 K for 4.5 ps, cooled it to 1400 K in 9 ps and then to 100 K, and relaxed it. r²SCAN at 500 eV (PAW, Γ point, dipole correction) then relaxed it for up to 12 steps, towards 0.12 eV/Å. Atoms tagged 0 stayed where the potentials put them, and those tagged 2 moved as one body. The undoped stacks' and crystalline oxides' values were calculated beforehand in the DFT code, with the same PAW files. A threshold shift is the vacuum step of a blank, which is the same stack with a layer of HfO₂, less this stack's.", "check_against_measurements": "This method missed its check: for six elements, differences between mean shifts were 0.32 V off, where 0.25 was allowed and predicting no change gives 0.44. That supports a large change's direction, and not its size. The other quantities are unchecked. Measured with Sr alone, in other stacks: the most negative of five caps of unknown dose (Kirsch et al., Applied Physics Letters, 2008), whose shifts were 0.25 to 0.6 V in size (Sivasubramani et al., VLSI Symposium 2007).", "limits": "There is no silicon channel, gate metal or fixed charge, and the layer was put at the interface by hand. The potentials have no explicit long-range electrostatics. PET-MAD's energies favour large dipoles more than r²SCAN's do, so it probably exaggerates differences between layers. The slab's free faces can set its gap. The melt's height is fixed by an assumed volume for each oxide, which the added thickness mostly repeats.", "note": "This is one small glass. Its step scatters from glass to glass by 0.6 to 1.2 V, depending on the layer, so only the mean of many is a prediction. A state's shares are as the DFT code divides it among the atoms, and another division would give other shares.", "zero_of_the_shifts": "The blank only adds HfO₂ to HfO₂, which should shift nothing, yet its vacuum step lies 0.26 ± 0.05 V from that of the stack with no layer, for an unknown cause. So the zero of these shifts is unsure by about that much, and those from the blank were mostly more negative than the measured ones.", "threshold_shift_of_all_cells_V": {"mean": -0.627, "standard_error": 0.074, "cells": 128, "mean_from_the_stack_with_no_layer": -0.362}, "r2SCAN": {"vacuum_step_hafnia_less_silica_eV": -0.525, "slab_gap_eV": 3.568, "highest_filled_state_shares": {"Si": 0.0, "O": 0.94, "Hf": 0.05, "Ta": 0.0, "Sr": 0.0}, "lowest_empty_state_shares": {"Si": 0.01, "O": 0.34, "Hf": 0.07, "Ta": 0.56, "Sr": 0.01}, "threshold_shift_V": -0.716, "largest_force_left_eV_per_angstrom": 0.06, "dopants": {"Sr": {"effective_coordination_number": 5.53, "oxygen_bond_angstrom": 2.543, "share_of_its_oxygens_on_Si": 0.27, "share_of_its_oxygens_on_Hf": 0.77}, "Ta": {"effective_coordination_number": 5.34, "oxygen_bond_angstrom": 1.96, "share_of_its_oxygens_on_Si": 0.26, "share_of_its_oxygens_on_Hf": 0.63}}, "Si_O_Si_bridges": 43, "oxygens_on_one_Si": 10, "O_O_bonds": 0}, "structure_from_the_learned_potentials": {"cell_angstrom": [10.5, 10.5, 29.0], "elements": "Si Si O O O O Si Si O Si Si Si O O Si O O O O O Si Si Si O Si Si O O Si Si O Si O O O O O Si Si O O O O O O O O O O O Si O Si O O O Si O O O Si O O O O O O O O Si Si O O O O O Hf Hf Hf O O O Hf O O O O O Hf O Hf O Hf O O O O Hf O O Hf O Hf Hf Hf O O Hf Hf O Hf O O O O O Hf O O O O O Hf Hf Hf O Hf O Hf O O O O O O Hf O O O O O Hf O Hf O O O O Ta O Sr O O O Ta O O O Ta Sr O O Sr Ta Sr O", "tags": "1110111010001000001010101001111100010000111001100100101001011110011001011121111112121222212121211222122211121122221211122121211222111122222211211111111111111111111111", "positions_angstrom": [[9.829, 1.888, 13.269], [8.173, 1.02, 9.028], [2.054, 5.784, 9.454], [2.651, 1.291, 7.06], [0.254, 3.236, 13.022], [9.774, 8.864, 11.374], [2.976, 9.04, 12.777], [8.625, 1.405, 5.951], [5.48, 5.828, 12.836], [2.862, 2.906, 6.991], [1.826, 6.92, 8.344], [10.411, 3.842, 5.901], [2.508, 7.576, 13.356], [6.499, 3.457, 7.224], [7.624, 4.631, 7.268], [4.256, 3.054, 6.07], [7.015, 5.874, 6.444], [8.949, 10.359, 5.528], [2.642, 5.026, 14.244], [7.37, 8.236, 5.403], [10.369, 10.321, 10.889], [3.783, 0.12, 7.098], [2.827, 4.414, 9.83], [3.461, 9.398, 6.067], [8.16, 8.455, 11.481], [7.291, 8.768, 8.609], [8.755, 1.414, 7.594], [4.755, 3.451, 15.185], [0.446, 4.257, 11.729], [8.079, 4.005, 10.143], [9.571, 4.226, 10.836], [1.628, 6.244, 13.782], [2.096, 7.242, 5.198], [6.136, 8.044, 7.719], [7.091, 1.838, 5.465], [0.502, 6.52, 14.954], [9.135, 4.276, 6.814], [0.604, 6.722, 5.685], [6.324, 7.329, 6.255], [3.176, 3.6, 8.449], [1.745, 10.059, 13.332], [10.162, 0.876, 12.095], [7.823, 2.408, 9.824], [7.843, 4.937, 8.832], [9.776, 2.42, 5.319], [7.595, 8.055, 10.007], [1.621, 8.347, 9.059], [1.421, 3.504, 6.484], [3.222, 7.095, 7.521], [0.821, 5.671, 12.446], [3.409, 7.758, 6.042], [8.639, 8.682, 7.65], [5.431, 4.64, 11.734], [4.869, 7.239, 5.534], [3.192, 8.994, 11.142], [10.0, 7.893, 5.42], [8.78, 8.806, 6.001], [1.395, 0.004, 10.298], [7.026, 10.352, 8.857], [6.928, 4.534, 11.13], [1.166, 10.482, 14.838], [8.328, 2.349, 13.504], [1.741, 3.706, 10.859], [5.224, 0.85, 6.874], [3.758, 9.966, 8.559], [0.002, 1.244, 14.671], [4.216, 4.701, 10.64], [0.204, 5.249, 5.064], [0.657, 6.54, 7.302], [2.567, 9.497, 9.711], [5.748, 2.313, 6.352], [9.41, 0.306, 9.724], [8.035, 10.48, 15.014], [6.336, 2.35, 20.179], [7.955, 2.382, 23.93], [8.695, 6.194, 16.903], [6.501, 3.062, 14.148], [4.824, 4.051, 19.713], [2.178, 6.047, 18.23], [8.733, 9.025, 17.085], [0.986, 9.412, 20.253], [2.705, 5.887, 23.924], [4.565, 7.649, 19.85], [10.396, 2.385, 23.873], [0.775, 5.944, 20.143], [7.957, 5.881, 23.925], [2.698, 9.386, 23.928], [10.35, 7.638, 21.916], [9.101, 7.634, 23.503], [7.755, 7.193, 12.409], [6.514, 9.382, 22.403], [1.118, 2.355, 20.188], [9.102, 0.631, 23.505], [0.834, 4.273, 17.974], [7.627, 4.129, 22.113], [5.956, 7.59, 18.223], [8.501, 7.465, 14.774], [3.848, 0.633, 23.503], [5.1, 0.632, 21.918], [7.63, 0.63, 22.117], [10.382, 0.605, 19.789], [5.101, 7.631, 21.916], [3.848, 7.635, 23.5], [3.851, 4.134, 23.505], [7.63, 2.653, 18.616], [2.394, 0.627, 15.637], [0.1, 0.779, 17.734], [1.265, 5.887, 22.397], [7.298, 9.212, 18.66], [3.588, 5.678, 19.803], [6.515, 5.881, 22.402], [7.628, 7.633, 22.115], [5.1, 4.132, 21.92], [10.352, 0.633, 21.917], [9.024, 9.638, 19.764], [10.397, 5.886, 23.87], [10.427, 3.998, 19.749], [8.62, 4.464, 18.957], [5.43, 10.224, 18.092], [2.378, 7.637, 22.109], [2.38, 0.636, 22.111], [6.297, 9.382, 20.36], [6.514, 2.379, 22.403], [6.477, 9.996, 13.794], [1.262, 9.386, 22.398], [3.721, 9.449, 20.278], [4.804, 0.46, 19.834], [10.392, 9.386, 23.872], [1.265, 2.385, 22.4], [2.703, 2.386, 23.929], [7.52, 4.835, 14.507], [0.421, 7.358, 17.863], [6.18, 5.799, 20.229], [6.184, 4.115, 18.167], [5.139, 9.382, 23.87], [9.102, 4.13, 23.5], [5.145, 2.382, 23.877], [5.147, 5.886, 23.876], [7.95, 9.382, 23.936], [2.379, 4.135, 22.113], [3.879, 2.26, 19.418], [7.265, 5.941, 18.426], [10.351, 4.131, 21.915], [10.248, 7.854, 19.767], [3.511, 4.434, 17.501], [7.788, 0.647, 18.001], [6.029, 8.266, 14.621], [8.35, 7.339, 19.34], [9.031, 0.528, 16.508], [7.371, 9.757, 12.062], [2.241, 2.203, 17.691], [5.505, 6.118, 15.675], [4.293, 9.761, 13.359], [5.305, 3.223, 12.548], [6.882, 6.617, 14.06], [5.773, 1.232, 14.362], [2.799, 6.568, 16.325], [9.143, 2.249, 19.839], [3.96, 5.119, 15.763], [4.242, 8.61, 16.502], [8.521, 2.429, 16.572], [3.128, 7.775, 18.504], [9.72, 4.327, 15.684], [9.759, 7.624, 16.162], [3.525, 1.756, 13.675], [0.23, 9.388, 15.558]]}, "structure_after_r2SCAN": {"cell_angstrom": [10.5, 10.5, 29.0], "elements": "Si Si O O O O Si Si O Si Si Si O O Si O O O O O Si Si Si O Si Si O O Si Si O Si O O O O O Si Si O O O O O O O O O O O Si O Si O O O Si O O O Si O O O O O O O O Si Si O O O O O Hf Hf Hf O O O Hf O O O O O Hf O Hf O Hf O O O O Hf O O Hf O Hf Hf Hf O O Hf Hf O Hf O O O O O Hf O O O O O Hf Hf Hf O Hf O Hf O O O O O O Hf O O O O O Hf O Hf O O O O Ta O Sr O O O Ta O O O Ta Sr O O Sr Ta Sr O", "tags": "1110111010001000001010101001111100010000111001100100101001011110011001011121111112121222212121211222122211121122221211122121211222111122222211211111111111111111111111", "positions_angstrom": [[9.936, 1.766, 13.182], [8.202, 0.992, 9.031], [2.081, 5.789, 9.454], [2.651, 1.291, 7.06], [0.329, 3.132, 12.928], [9.855, 8.743, 11.25], [3.106, 8.874, 12.667], [8.625, 1.405, 5.951], [5.53, 5.74, 12.811], [2.862, 2.906, 6.991], [1.826, 6.92, 8.344], [10.411, 3.842, 5.901], [2.648, 7.414, 13.242], [6.499, 3.457, 7.224], [7.624, 4.631, 7.268], [4.256, 3.054, 6.07], [7.015, 5.874, 6.444], [8.949, 10.359, 5.528], [2.804, 4.834, 14.053], [7.37, 8.236, 5.403], [10.424, 10.22, 10.806], [3.783, 0.12, 7.098], [2.854, 4.414, 9.82], [3.461, 9.398, 6.067], [8.241, 8.35, 11.391], [7.291, 8.768, 8.609], [8.755, 1.414, 7.594], [4.854, 3.228, 15.056], [0.501, 4.164, 11.651], [8.12, 3.978, 10.119], [9.624, 4.185, 10.769], [1.793, 6.067, 13.649], [2.096, 7.242, 5.198], [6.136, 8.044, 7.719], [7.091, 1.838, 5.465], [0.674, 6.322, 14.817], [9.135, 4.276, 6.814], [0.604, 6.722, 5.685], [6.324, 7.329, 6.255], [3.176, 3.6, 8.449], [1.887, 9.916, 13.17], [10.245, 0.745, 12.024], [7.86, 2.379, 9.817], [7.843, 4.937, 8.832], [9.776, 2.42, 5.319], [7.624, 7.974, 9.939], [1.596, 8.356, 9.01], [1.421, 3.504, 6.484], [3.222, 7.095, 7.521], [0.929, 5.573, 12.326], [3.409, 7.758, 6.042], [8.639, 8.682, 7.65], [5.474, 4.569, 11.699], [4.869, 7.239, 5.534], [3.27, 8.865, 11.031], [10.0, 7.893, 5.42], [8.78, 8.806, 6.001], [1.456, -0.032, 10.26], [7.026, 10.352, 8.857], [6.98, 4.494, 11.112], [1.314, 10.328, 14.675], [8.439, 2.218, 13.396], [1.776, 3.618, 10.766], [5.224, 0.85, 6.874], [3.758, 9.966, 8.559], [0.169, 1.11, 14.547], [4.246, 4.676, 10.621], [0.204, 5.249, 5.064], [0.657, 6.54, 7.302], [2.596, 9.452, 9.672], [5.748, 2.313, 6.352], [9.452, 0.246, 9.666], [8.24, 10.289, 14.774], [6.491, 2.114, 19.934], [8.139, 2.137, 23.666], [8.839, 6.01, 16.665], [6.617, 2.917, 14.031], [4.99, 3.829, 19.476], [2.331, 5.829, 18.055], [8.896, 8.839, 16.852], [1.146, 9.172, 19.989], [2.889, 5.642, 23.66], [4.725, 7.435, 19.612], [10.58, 2.14, 23.609], [0.946, 5.699, 19.88], [8.141, 5.636, 23.662], [2.882, 9.141, 23.664], [10.534, 7.393, 21.653], [9.285, 7.389, 23.239], [7.801, 7.085, 12.283], [6.698, 9.137, 22.139], [1.281, 2.117, 19.916], [9.286, 0.386, 23.241], [0.981, 4.041, 17.716], [7.812, 3.884, 21.85], [6.094, 7.365, 17.984], [8.705, 7.3, 14.54], [4.032, 0.388, 23.239], [5.284, 0.387, 21.655], [7.814, 0.385, 21.853], [10.55, 0.367, 19.54], [5.285, 7.386, 21.652], [4.032, 7.39, 23.236], [4.035, 3.889, 23.241], [7.775, 2.428, 18.375], [2.568, 0.437, 15.46], [0.265, 0.57, 17.481], [1.449, 5.642, 22.133], [7.442, 8.974, 18.403], [3.756, 5.464, 19.605], [6.699, 5.636, 22.138], [7.813, 7.388, 21.851], [5.284, 3.887, 21.656], [10.536, 0.388, 21.654], [9.189, 9.405, 19.502], [10.581, 5.641, 23.606], [10.571, 3.753, 19.493], [8.781, 4.235, 18.668], [5.569, 10.007, 17.829], [2.562, 7.392, 21.845], [2.564, 0.391, 21.848], [6.467, 9.16, 20.098], [6.698, 2.134, 22.139], [6.624, 9.817, 13.68], [1.446, 9.142, 22.134], [3.896, 9.236, 20.038], [4.972, 0.246, 19.582], [10.577, 9.142, 23.609], [1.449, 2.14, 22.136], [2.887, 2.141, 23.665], [7.668, 4.672, 14.355], [0.568, 7.144, 17.643], [6.367, 5.544, 19.972], [6.334, 3.879, 17.912], [5.323, 9.137, 23.607], [9.286, 3.885, 23.237], [5.329, 2.137, 23.613], [5.331, 5.641, 23.612], [8.134, 9.137, 23.672], [2.563, 3.89, 21.85], [4.042, 2.045, 19.183], [7.404, 5.714, 18.163], [10.535, 3.886, 21.651], [10.379, 7.633, 19.539], [3.67, 4.247, 17.327], [7.927, 0.422, 17.776], [6.216, 8.108, 14.596], [8.491, 7.114, 19.08], [9.188, 0.327, 16.308], [7.484, 9.682, 11.929], [2.418, 2.013, 17.454], [5.708, 5.886, 15.579], [4.441, 9.542, 13.257], [5.386, 3.115, 12.442], [7.036, 6.462, 13.978], [5.929, 1.065, 14.176], [2.952, 6.363, 16.123], [9.303, 2.015, 19.577], [4.123, 4.938, 15.597], [4.327, 8.459, 16.296], [8.636, 2.219, 16.354], [3.259, 7.559, 18.298], [9.892, 4.125, 15.583], [9.931, 7.435, 15.96], [3.685, 1.577, 13.509], [0.401, 9.204, 15.355]]}, "run_times": ["melt and quench of 2 cells with the learned potential PET-MAD, 64 runs (166 atoms): 3,141 to 6,192 s each on 4 vCPUs (AMD EPYC).", "r²SCAN relaxation, 128 runs (166 atoms): 117 to 1,399 s each on 16 vCPUs (AMD EPYC, Intel Xeon).", "HSE06 single point, 4 runs (166 atoms): 472 to 750 s each on 16 vCPUs (AMD EPYC, Intel Xeon)."]}